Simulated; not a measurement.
{"formula": "Y2Cu2Si", "space_group": "C2/c", "property": "orbital make-up of the electronic states", "method": {"name": "r²SCAN, with Löwdin's projections of the states", "program": "our DFT code", "known_error": "In our tests on 61 crystals, our DFT code and VASP agreed within 0.05 eV on a centre and 1 point on a share nine times in ten, but another choice of orbitals often changes a share by 10 to 60% of itself, and typically moves a centre by 0.1 eV, or by 0.3 for an early metal's d and 0.7 for a metal's p."}, "notes": ["Our DFT code projects the states on free atoms' orbitals, made orthogonal by Löwdin's method, and our own script averages over energy, so counts and shares are approximate.", "A shell's centre is the mean energy of the middle 80% of its filled states, over all its element's atoms, and its marks are the means around their 10% and 90% points. Its count includes its share of the bonds, so a formally empty shell has one too.", "Energies are from the Fermi level, and states are counted down to −12 eV, or −17 for Y 4d and Si 3p. A shell may have gaps between its marks, so its centre is a mean and needn't be a level. Weight in a distant band can pull a mark far out, and the centre too.", "Densities of states are of both spins, and are converged to about 5%, except beside narrow peaks and in dips. Those at the Fermi level are averaged over about 0.1 eV, so beside a steep edge they take in its tail.", "The rest of the states lies in shells that aren't named, such as most elements' outer s, or in no orbital, as between the atoms. Most metals' empty p shells aren't projected on, so their neighbours' counts and shares take in part of that weight.", "The d shell of Y is wide enough to take in part of the neighbours' states, so its weight in the filled states and at the Fermi level can be too high."], "caution": "The crystal's structure or ground state is in some doubt; see the notes after the results.", "structure": {"cell": {"a": 9.349, "b": 5.482, "c": 7.551, "beta": 102.81}, "sites": [["Y", "8f", 0.1495, 0.129, 0.1497], ["Cu", "8f", 0.1322, 0.3702, 0.5003], ["Si", "4e", 0, 0.639, 0.25]], "relaxed_in": "r²SCAN", "starting_structure": "a calculated one from the Alexandria database"}, "values": {"filled_shells": {"Y 4d": {"electrons_per_atom": 2.2, "centre_eV": -2.26, "lower_mark_eV": -5.7, "upper_mark_eV": -0.3}, "Cu 3d": {"electrons_per_atom": 9.7, "centre_eV": -3.63, "lower_mark_eV": -4.3, "upper_mark_eV": -2.7}, "Si 3p": {"electrons_per_atom": 3.4, "centre_eV": -3.07, "lower_mark_eV": -5.5, "upper_mark_eV": -0.9}}, "states_at_the_fermi_level_per_eV_per_atom": 0.59, "mean_states_per_eV_per_atom_in_ranges_from_the_fermi_level": {"−1.5 to 0 eV": 0.52, "−0.3 to 0 eV": 0.51, "0 to 0.3 eV": 0.72, "0 to 1.5 eV": 0.72}, "shares_at_the_fermi_level_percent": {"Y 4d": 65, "Si 3p": 9, "Cu 3d": 6, "the rest": 19}, "states_at_the_fermi_level_per_eV_per_atom_of_its_element": {"Y 4d": 0.97, "Cu 3d": 0.095, "Si 3p": 0.27}}, "ground_state": {"method": "r²SCAN", "program": "our DFT code", "energy_above_hull_meV_per_atom": 94, "magnetic_order": "antiferromagnetic"}, "notes_on_the_results": {"notes": ["Within 1.5 eV of the Fermi level the density of states, per eV and atom and averaged over about 0.1 eV, is highest (0.98) at +0.45 eV. It stays above half of that from −0.18 to +1.28 eV. Within 1.5 eV of the Fermi level it is lowest (0.39) at −0.85 eV.", "The remaining notes are on the crystal's structure and ground state.", "Only some starts reach its moments, and DFT often gives such a metal moments that the real one lacks, so this one's may not be real."]}, "run_times": {"this_property": ["Our DFT code, r²SCAN single point with density of states, 2 runs (20 atoms, 140 k-points, 864-point k-mesh for the density of states, spin-polarised): 2.2 to 2.3 min each on 16 vCPUs (AMD EPYC)."]}}